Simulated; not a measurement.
{"formula": "Bi2TeO6", "space_group": "P2_1/c", "property": "point defect", "of": {"defect": "Te on Bi's site"}, "method": {"name": "HSE06 supercell at one k-point, with the atoms held where r²SCAN left them after a search in PBEsol, and corrected for its size", "program": "VASP 6.6.1, with our DFT code for the band gap and the permittivities, and pydefect 0.10.1 for the correction"}, "notes": ["Charges from +1 to −3 were calculated, in a supercell of 72 atoms whose images lie 10.9 Å apart. There, at one mean-value k-point, away from Γ, VASP relaxed 19 defect structures with PBEsol, and then, with r²SCAN, the best at each charge that the defect held. A relaxation stops, often at its first step in the second functional, once it is predicted to gain under 4 meV more in the first or 8 meV in the second, and that gain is counted. One that runs out of steps may have up to 50 meV left. The size correction (after Kumagai and Oba) uses a static permittivity of 11.3 to 17.4 by axis.", "Only the nearest neighbours are listed, so longer bonds may be left out.", "In such a compound of Bi, HSE06's gap may be too wide as well as too narrow, and the levels' depths err with it.", "The remaining notes are on the crystal's structure and ground state.", "With spin–orbit coupling a gap in r²SCAN is usually too narrow, so it needn't be nearer the real one than the gap without."], "caution": "Some of these results are doubtful; see the notes after them.", "structure": {"cell": {"a": 5.453, "b": 6.813, "c": 9.426, "beta": 123.48}, "sites": [["Bi", "4e", 0.2901, 0.1055, 0.7693], ["Te", "2a", 0, 0, 0], ["O", "4e", 0.1354, 0.0913, 0.2248], ["O", "4e", 0.2648, 0.7799, 0.0977], ["O", "4e", 0.3117, 0.1455, 0.0067]], "relaxed_in": "r²SCAN", "starting_structure": "a calculated one from the Open Quantum Materials Database"}, "values": {"host_band_gap_eV": 4.92, "stable_charges": null, "transition_levels": [{"charges": "+1/-1", "above_valence_band_eV": 3.57, "below_conduction_band_eV": 1.35}, {"charges": "-1/-3", "above_valence_band_eV": null, "below_conduction_band_eV": null}]}, "ground_state": {"method": "r²SCAN", "program": "our DFT code", "energy_above_hull_meV_per_atom": 27, "magnetic_order": "none"}, "notes_on_the_results": {"notes": ["VASP then ran HSE06 on five of the defect's structures and on the perfect cell, with the atoms held. Those are the states that were stable in r²SCAN or might become so, and the hybrid hasn't tested any other charge. The valence-band top is the perfect cell's highest level, moved by r²SCAN's step from its k-point to the true top, and the gap of 4.9 eV is HSE06's by our DFT code. These values leave out spin–orbit coupling, which narrows the ground state's gap by 0.40 eV.", "The study in r²SCAN has these doubts. At a charge of −3, but for the move of the conduction-band bottom to HSE06's, electrons are bound hardly more deeply than in the perfect crystal, if at all, and may lie on the host. So that charge isn't counted. Whether a charge more negative than −1 is stable isn't known, since that turns on an energy that this method can't give. The hybrid ran only on its structures, so a level beside a charge of −3 isn't settled here either.", "As the Fermi level rises through the gap, the defect's charge seems to go from +1 to −1, then −3. (+1/−1) lies 3.57 eV above the valence-band top and 1.35 eV below the conduction-band bottom. It takes more than one electron at once (negative U), and there the charge 0 lies 0.29 eV higher. (−1/−3) isn't settled, and came out 3.87 eV above the valence-band top and 1.04 eV below the conduction-band bottom. It takes more than one electron at once, but there the charge −2 lies 0.08 eV higher, so near that a negative U isn't shown.", "Counting from the valence-band top, the study from r²SCAN's energies, in the same gap, has (+1/−1) at 3.51 eV; (−1/−3) at 3.75 eV. Not all of that study's levels are settled.", "At a charge of +1, it has 3 O at 1.94 Å, where Bi had 3 O at 2.18 Å. At a charge of −1, it has 2 O at 2.00 to 2.03 Å, where Bi had 3 O at 2.18 Å (of which 1 O is now 3.08 Å away), and lies 0.3 Å off the site. At a charge of −3, it has 2 O at 2.22 to 2.32 Å, where Bi had 3 O at 2.18 Å (of which 2 O are now 3.46 to 3.62 Å away), and lies 1.1 Å off the site.", "The remaining notes are on the crystal's structure and ground state.", "The crystal's relaxation moved far from the starting structure.", "The crystal lies 27 meV per atom above another structure of this formula, one from our own calculations in space group P2_1/c too but with its atoms arranged differently.", "Another structure of this formula, one from the Materials Project in space group Cmce, lies 19 meV per atom below the crystal.", "Without spin–orbit coupling, a wide gap in r²SCAN of an oxide of Bi is typically within about 10% of the measured edge of absorption."], "on_the_method": {"known_error": "This sort of defect wasn't checked systematically, but donors' levels deeper than 0.1 eV were 0.3 eV from measured ones on average, and anion vacancies' 0.5 eV."}}, "run_times": {"this_property": ["Our DFT code, r²SCAN single point (18 atoms, 36 k-points): 10 s on 4 vCPUs (AMD EPYC).", "Our DFT code, HSE06 single point with band energies (18 atoms, 24 k-points, bands at 3 k-points): 87 s on 16 vCPUs (AMD EPYC).", "Our DFT code, r²SCAN single point with band energies (18 atoms, 72 k-points, bands at 4 k-points): 21 s on 4 vCPUs (AMD EPYC).", "Our DFT code, r²SCAN DFPT Γ-point phonons, permittivity and Born charges with their ground state (18 atoms, 36 k-points, further k-points of its own for the field's response): 46 s on 16 vCPUs (AMD EPYC).", "pydefect, finite-size charge corrections, 24 runs: 2 to 4 s each on 4 vCPUs, summing to 60 s.", "Its runs, timed or not, include those on the perfect crystal, and the semilocal search for the defect's structures."]}}